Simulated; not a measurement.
{"formula": "Sr2Pd4AgSn3", "space_group": "P-4m2", "property": "Bader charges", "method": {"name": "r²SCAN, with Bader's analysis of the density", "program": "our DFT code", "known_error": "In our tests on over 100 crystals, our DFT code's and VASP's mean charges of an element differed by 0.01 e in the median, and by about 0.3 e at most, in perchlorates, where our DFT code's match a calculation with all the electrons."}, "notes": ["Sites are numbered by element in the order of the structure's list, and are given only where an element's atoms differ by 0.05 e or more.", "A Bader charge is not an oxidation state: in a salt it's usually smaller, and in an alloy it also counts how the atoms share the space.", "Our own script averages the atoms' charges, and gives any maximum of the density on a bond between two like atoms of a non-metal or metalloid to those atoms.", "Electrons between the atoms, as in an electride, count as an atom's unless the density has a maximum there.", "The values leave out spin–orbit coupling."], "values": {"mean_charges_e": {"Sr": 1.44, "Pd": -0.8, "Ag": -0.19, "Sn": 0.17}, "charges_of_unlike_sites_e": {"Pd1": -0.75, "Pd2": -0.75, "Pd3": -0.85, "Sn1": 0.12, "Sn2": 0.19}, "mean_basin_volumes_Å3": {"Sr": 19.6, "Pd": 23.9, "Ag": 21.6, "Sn": 24.1}}, "structure": {"cell": {"a": 4.588, "c": 10.86}, "sites": [["Sr", "2g", 0, 0.5, 0.2524], ["Pd", "1a", 0, 0, 0], ["Pd", "1b", 0.5, 0.5, 0], ["Pd", "2g", 0, 0.5, 0.6346], ["Ag", "1c", 0.5, 0.5, 0.5], ["Sn", "1d", 0, 0, 0.5], ["Sn", "2g", 0, 0.5, 0.8764]], "relaxed_in": "r²SCAN", "starting_structure": "a calculated one from the Alexandria database"}, "ground_state": {"method": "r²SCAN", "program": "our DFT code", "energy_above_hull_meV_per_atom": 8, "magnetic_order": "none"}, "run_times": {"this_property": ["Our DFT code, r²SCAN single point with Bader charges (10 atoms, 384 k-points): 47 s on 4 vCPUs (AMD EPYC)."]}}